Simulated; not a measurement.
{"formula": "Te2Se", "space_group": "P6_3mc", "property": "one free layer's structure and bands, and the energy to peel it off the crystal", "method": {"name": "r²SCAN+rVV10", "program": "dft", "known_error": "In our tests its exfoliation energies lay within the wide scatter of measurements for three crystals and 35% under the one measurement for a fourth, the gaps of 11 monolayers were on average a fifth narrower than tunnelling spectra give on a substrate (which itself narrows them), and the ionisation energies of three dichalcogenides were within 0.15 eV of the usual values on a substrate, so that with the narrow gaps their affinities came out 0.4 to 0.6 eV too large, while wide-gap BN's ionisation energy was 1.5 eV too small."}, "notes": ["A layer's two faces differ, and the crystal's layers all point one way, so the free layer's energy includes that of the field across it, which the crystal lacks.", "The layer is polar, so its ionisation energies and affinities are for its lower face and then its upper one, by the heights in its structure.", "The layer's values leave out spin–orbit coupling, which can narrow a gap by several tenths of an eV, and move its edges, where they have Te states.", "The shortest contact between the crystal's layers is Te–Se.", "The layer was relaxed with about 14 Å of vacuum between its images, keeping its symmetry, and wasn't tested for distortions or unstable vibrations. Its cell is converged to about 0.3% by its stress, with any steps made between relaxations in fixed cells.", "The space group and the ground state are the bulk crystal's, as are the sizes of the errors in the later notes, though their warnings about the method hold for the layer too.", "The remaining notes are on the crystal's structure and ground state.", "Without spin–orbit coupling, a narrow gap in r²SCAN+rVV10 of a compound of Sb, Te, Hg or Tl can be too wide as well as too narrow.", "With spin–orbit coupling a gap in r²SCAN+rVV10 is usually too narrow, so it needn't be nearer the real one than the gap without."], "caution": "Some of these results are doubtful; see the notes after them.", "structure": {"free_layer": {"layer_group_in_its_standard_setting": "p3m1", "cell": {"a": 4.058, "b": 4.058, "gamma": 120.0}, "columns": ["element", "x", "y", "height_Å"], "atoms": [["Te", 0.3333, 0.6667, -1.728], ["Te", 0.0, 0.0, 0.148], ["Se", 0.6667, 0.3333, 1.728]], "relaxed_in": "r²SCAN+rVV10"}, "bulk_crystal": {"cell": {"a": 4.07, "c": 12.738}, "sites": [["Te", "2a", 0, 0, 0], ["Te", "2b", "1/3", "2/3", 0.1472], ["Se", "2b", "1/3", "2/3", 0.7738]], "relaxed_in": "r²SCAN+rVV10", "starting_structure": "a calculated one from the Open Quantum Materials Database"}}, "values": {"exfoliation_energy_meV_per_Å2": 21.4, "exfoliation_energy_meV_per_atom": 102, "layer_band_gap_eV": 0.93, "layer_gap_is_direct": false, "layer_least_direct_gap_eV": 1.19, "layer_valence_top_at": "a point 0.3 of the way from Γ to K", "layer_conduction_bottom_at": "Γ", "layer_ionisation_energy_eV": [5.24, 5.84], "layer_electron_affinity_eV": [4.31, 4.91], "layer_step_in_vacuum_level_eV": 0.61, "layer_magnetic_order": "none", "layer_thickness_between_outermost_nuclei_Å": 3.46, "layer_strain_when_freed_percent": -0.3, "layer_spacing_in_the_crystal_Å": 6.37, "shortest_contact_between_layers_Å": 3.72}, "ground_state": {"method": "r²SCAN+rVV10", "program": "dft", "energy_above_hull_meV_per_atom": 56, "magnetic_order": "none"}, "notes_on_the_results": {"notes": ["Where the edges lie is less sure than the gap, since other valleys may come close.", "The layer's gap in HSE06 isn't given, since that is set up only for a layer with a gap of its own whose two faces' vacuum levels differ by under 0.5 eV.", "In the DFT code's r²SCAN+rVV10, with no dipole correction, the layer's gap is 0.67 eV with spin–orbit coupling and 0.93 eV without.", "The gap with spin–orbit coupling isn't given as a value, since its run lacks a dipole correction, and the field of so polar a layer's images can change its gap.", "The remaining notes are on the crystal's structure and ground state.", "The crystal's relaxation began in space group Cmc2_1 with 6 atoms in the primitive cell, and ended within 0.03 Å of the higher symmetry of space group P6_3mc.", "The crystal lies 56 meV per atom above another structure of this formula, one from our own calculations in space group C2, whose strongest bonds, judged by their lengths, form chains."]}, "run_times": {"this_property": ["r²SCAN+rVV10 single point, 7 runs: from 9 s (3 atoms, 64 k-points, cell with vacuum) to 36 s (6 atoms, 192 k-points) on 4 vCPUs, summing to 2.7 min.", "r²SCAN+rVV10 relaxation in a fixed cell, 3 runs (3 atoms, 64 k-points, cell with vacuum): from 24 s (3 steps) to 31 s (5 steps) on 4 vCPUs (AMD EPYC), summing to 80 s.", "r²SCAN+rVV10 single point with band energies, 6 runs (3 atoms, 64 k-points, cell with vacuum): from 11 s to 26 s (both of those: bands at 23 k-points) on 4 vCPUs, summing to 1.9 min.", "r²SCAN+rVV10+SOC single point with band energies (3 atoms, 72 k-points, bands at 12 k-points, cell with vacuum): 48 s on 4 vCPUs (Intel Xeon).", "r²SCAN+rVV10+SOC single point with band energies (3 atoms, 72 k-points, with a search for the band edges, cell with vacuum): 30 s on 16 vCPUs (Intel Xeon).", "Together these used 35 vCPU-minutes."]}}